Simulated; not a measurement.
{"formula": "NbGa2Al", "space_group": "I-4m2", "property": "electric field gradients and quadrupole couplings", "method": {"name": "r²SCAN", "program": "dft", "known_error": "In our tests on 74 crystals, 83 quadrupole couplings of various elements lay typically 10% from the measured ones, and within 25% four times in five, though small ones can be far off."}, "notes": ["The gradients are for atoms at rest. Vzz is the tensor's principal value of largest size. A coupling is the size of eQVzz/h, for the isotope's tabulated quadrupole moment Q (Stone, IAEA, INDC(NDS)-0833, 2021). A site's number counts its element's sites in the structure's order."], "caution": "Some of these results are doubtful; see the notes after them.", "values": {"sites": {"Nb": {"Vzz_1e21_V_per_m2": -7.89, "asymmetry": 0.0, "isotope": "93Nb", "quadrupole_coupling_size_MHz": 61.1, "highest_NQR_line_MHz": 10.2}, "Ga1": {"Vzz_1e21_V_per_m2": 12.6, "asymmetry": 0.0, "isotope": "69Ga", "quadrupole_coupling_size_MHz": 52.1, "highest_NQR_line_MHz": 26.1}, "Ga2": {"Vzz_1e21_V_per_m2": -0.4, "asymmetry": 0.0, "isotope": "69Ga", "quadrupole_coupling_size_MHz": 1.66, "highest_NQR_line_MHz": 0.83}, "Al": {"Vzz_1e21_V_per_m2": -1.17, "asymmetry": 0.0, "Vzz_axis": "along c", "isotope": "27Al", "quadrupole_coupling_size_MHz": 4.16, "highest_NQR_line_MHz": 1.25}}}, "structure": {"cell": {"a": 3.796, "c": 8.698}, "sites": [["Nb", "2a", 0, 0, 0], ["Ga", "2b", 0, 0, 0.5], ["Ga", "2c", 0, 0.5, 0.25], ["Al", "2d", 0, 0.5, 0.75]], "relaxed_in": "r²SCAN", "starting_structure": "a calculated one from the Alexandria database"}, "ground_state": {"method": "r²SCAN", "program": "dft", "energy_above_hull_meV_per_atom": 0, "magnetic_order": "none"}, "notes_on_the_results": {"notes": ["By Löwdin's projections, Al's p orbital along the axis of Vzz holds 0.75 electrons, and the two across it 0.66 each on average. These counts move charge from anions to cations, so they compare only between sites with like neighbours, and to about 0.03 electron. In our tests an imbalance of under 0.2 electron followed the gradient poorly.", "At Nb, Ga1 and Ga2, a coarser mesh of k-points may change the gradient by up to a quarter, or by 0.04 × 10²¹ V/m² where it is small."]}, "run_times": {"this_property": ["r²SCAN single point with electric field gradients (4 atoms, 16,200 k-points): 17 s on 16 vCPUs (AMD EPYC).", "r²SCAN single point with electric field gradients (4 atoms, 6,912 k-points): 33 s on 4 vCPUs (AMD EPYC).", "r²SCAN single point (4 atoms, 3,888 k-points): 23 s on 4 vCPUs (AMD EPYC).", "Together these used 8.3 vCPU-minutes."]}}